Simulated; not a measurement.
{"formula": "TiF4", "space_group": "P-1", "property": "large polarons", "method": {"name": "r²SCAN+rVV10, by Fröhlich's model and Feynman's solution of it, from the band masses, the Born charges and the vibrations at Γ, with the response to a field in r²SCAN", "program": "dft", "known_error": "In our tests on six simple semiconductors and halides, the electrons' coupling lay within 20% of the value that follows from measurements in five (listed by Devreese, arXiv:cond-mat/0004497) and was half of it in CuCl (whose measured phonon we took from memory), and holes, edges of d or f bands and compounds of Pb, Bi or Po weren't tested."}, "notes": ["Masses are in electron masses, at the polar phonons' energy from each band edge, and α is the Fröhlich coupling. The model leaves out short-range forces, which can trap a carrier whatever its α.", "Here k is in the reciprocal vectors of the cell that is given.", "The remaining notes are on the crystal's structure and ground state.", "The gap of a halide in r²SCAN+rVV10 is typically 25 to 35% too narrow, by our tests."], "caution": "Some of these results are doubtful; see the notes after them.", "values": {"electron_frohlich_coupling": null, "electron_polaron_binding_meV": null, "electron_polaron_mass_m_e": null, "hole_frohlich_coupling": 10.5, "hole_polaron_binding_meV": null, "hole_polaron_mass_m_e": null, "mean_longitudinal_polar_phonon_meV": 59}, "structure": {"cell": {"a": 4.853, "b": 5.368, "c": 5.739, "alpha": 105.66, "beta": 90.09, "gamma": 115.89}, "sites": [["Ti", "2i", 0.2471, 0.493, 0.3168], ["F", "2i", 0.171, 0.7188, 0.6539], ["F", "2i", 0.218, 0.7438, 0.192], ["F", "2i", 0.2835, 0.2518, 0.0626], ["F", "2i", 0.3303, 0.2854, 0.5469]], "relaxed_in": "r²SCAN+rVV10", "starting_structure": "a calculated one from the Alexandria database"}, "ground_state": {"method": "r²SCAN+rVV10", "program": "dft", "energy_above_hull_meV_per_atom": 31, "magnetic_order": "none"}, "notes_on_the_results": {"notes": ["ε∞ is 2.41 and ε₀ is 5.90, and 1/ε∞ − 1/ε₀, as a mean over directions, is 0.231. The longitudinal polar modes that screen most lie between 30 and 103 meV. One mean stands for them only roughly.", "Electrons, at a point near k = (0.24, 0.28, −0.32): the conductivity mass is 15, and α uses ⟨√m⟩² = 17. Summed over the polar modes, α is 14.66, and with a mean phonon of 59 meV the length √(ħ/2mω) is 1.9 Å. The polaron is bound by 1510 meV, and its mass is 27000. With the band's anisotropy, the coupling is taken to add to the polaron's mass as α = 18.17 would in a round band. By direction and band, the masses run from about 7.0 to 40 or more, so one mass stands for them only roughly. The polaron's binding and mass are unsure, since so strongly coupled a carrier may well trap itself and hop, which a large polaron's model doesn't describe. None of these numbers for the electrons counts as a value, since in r²SCAN+rVV10 another valley at the zone-boundary point k = (0, 0.5, 0), or a flat stretch of the band, lies within 0.05 eV of their edge, and the model leaves that out.", "Holes, at a point near k = (0.29, −0.6, 0.02): the conductivity mass is 6.7, and α uses ⟨√m⟩² = 8.0. Summed over the polar modes, α is 10.51, and with a mean phonon of 58 meV the length √(ħ/2mω) is 2.9 Å. The polaron is bound by 852 meV, and its mass is 2100. With the band's anisotropy, the coupling is taken to add to the polaron's mass as α = 12.29 would in a round band. By direction and band, the masses run from about 3.4 to 18 or more, so one mass stands for them only roughly. The polaron's binding and mass count as no value, since so strongly coupled a carrier may well trap itself and hop, which a large polaron's model doesn't describe. Another valley at a point near k = (0.22, −0.17, 0.15), 0.05 eV further from the gap, is left out.", "The remaining notes are on the crystal's structure and ground state.", "The crystal lies 31 meV per atom above another structure of this formula, one from our own calculations in space group P-42_1m.", "Another structure of this formula, one from the Materials Project in space group Pnma, lies 22 meV per atom below the crystal."]}, "run_times": {"this_property": ["r²SCAN+rVV10 finite-difference Γ-point phonons with their ground state (10 atoms, 80 k-points): 1.9 min on 16 vCPUs (Intel Xeon).", "r²SCAN DFPT permittivity and Born charges with their ground state (10 atoms, 80 k-points, further k-points of its own for the field's response): 11 s on 16 vCPUs (Intel Xeon).", "r²SCAN+rVV10 single point with band energies, 2 runs (10 atoms, 80 k-points, bands at 393 k-points): 11 to 13 s each on 16 vCPUs (Intel Xeon).", "r²SCAN+rVV10 single point with band energies, 7 runs (10 atoms, 80 k-points): from 12 s (bands at 7 k-points) to 17 s (bands at 30 k-points) on 4 vCPUs (Intel Xeon), summing to 98 s.", "Together these used 46 vCPU-minutes."]}}